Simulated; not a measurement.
{"formula": "LaMg2Co", "space_group": "Cmcm", "property": "relaxed structure and formation energy", "method": {"name": "r²SCAN", "program": "dft", "known_error": "On magnetic metals in our tests, it missed measured formation enthalpies by 0.08 eV per atom and volumes by 2% on average. Its competing phases and elements may have used any of our builds. Put on one zero, their energies agreed within 0.13 meV per atom in nine of ten, but about one magnetic run in fifty ended in another state."}, "notes": ["A learned potential took the relaxation's first steps, and DFT finished it. No distortion of lower symmetry was looked for, except any that an order of spins or orbitals brings, so the crystal may be unstable against one.", "The hull is built from a list of measured and predicted phases of these elements, in the same method. Most of those were relaxed by a learned potential and then loosely by DFT, which in a few left the potential's cell as it was.", "In our tests the cohesive energies of 22 transition metals missed by 0.4 eV per atom on average, and a compound carries its elements' errors in proportion.", "The states at the Fermi level are averaged over about 0.1 eV.", "The formation energy is relative to double hcp La, hcp Mg and ferromagnetic fcc Co (lower in r²SCAN than its usual form).", "r²SCAN puts the magnetic metals Cr, Fe and Co too low in energy beside many of their compounds, so one that has been made can seem unstable, most of all where that element is among its competing phases. In our tests, the formation energies of CoSb, Co₂P, Zr₂Co, HfCo₂, FeGe, FeSi and Cr₃Si lay about 0.1 to 0.2 eV per atom above measured ones, but those of Pt's alloys with Cr or Fe (CrPt₃, FePt, FePt₃ and Fe₃Pt) lay about as far below.", "r²SCAN can give a metal moments that are too large, or that the real one lacks, and can choose the wrong order."], "caution": "Some of these results are doubtful; see the notes after them.", "structure": {"cell": {"a": 4.042, "b": 10.354, "c": 8.775}, "sites": [["La", "4c", 0, 0.0612, 0.25], ["Mg", "8f", 0, 0.3455, 0.053], ["Co", "4c", 0, 0.7748, 0.25]], "relaxed_in": "r²SCAN", "before_relaxation": {"source": "a calculated one from the Alexandria database", "space_group": "Cmcm", "cell": {"a": 3.859, "b": 10.467, "c": 8.803}, "sites": [["La", "4c", 0, 0.0721, 0.25], ["Mg", "8f", 0, 0.347, 0.0584], ["Co", "4c", 0, 0.7556, 0.25]]}}, "values": {"formation_energy_eV_per_atom": -0.007, "energy_above_hull_meV_per_atom": 107, "cohesive_energy_eV_per_atom": 3.03, "band_gap_eV": 0.0, "states_at_fermi_level_per_eV_per_atom": 0.5, "unenhanced_sommerfeld_coefficient_mJ_per_K2_per_mol_of_atoms": 1.18, "density_g_per_cm3": 4.46, "volume_Å3_per_atom": 22.96, "magnetic_order": "antiferromagnetic", "kind_of_order_is_decided_in_this_method": true, "net_moment_μB_per_formula_unit": 0.0, "dimensions_of_bonding": 3, "is_polar": false, "nearest_neighbours_Å": {"Mg–Co": 2.76, "La–Co": 2.97}, "neighbours": {"La": "3 Co (1 at 2.97 and 2 at 3.00 Å) and 10 Mg (2 at 3.41, 4 at 3.47 and 4 at 3.48 Å)", "Mg": "3 Co (2 at 2.76 and 1 at 2.94 Å), 4 Mg (2 at 2.98, 1 at 3.33 and 1 at 3.46 Å) and 5 La (1 at 3.41, 2 at 3.47 and 2 at 3.48 Å)", "Co": "6 Mg (4 at 2.76 and 2 at 2.94 Å) and 3 La (1 at 2.97 and 2 at 3.00 Å)"}, "lowest_mixture_of_other_formulas": [{"formula": "LaMg3", "space_group": "Fm-3m", "share_of_atoms": 0.667, "formation_energy_eV_per_atom": -0.152, "structure_is_from": "the Materials Project"}, {"formula": "LaCo3", "space_group": "R-3m", "share_of_atoms": 0.333, "formation_energy_eV_per_atom": -0.036, "structure_is_from": "Alexandria"}], "energy_above_that_mixture_meV_per_atom": 107}, "notes_on_the_results": {"notes": ["Another structure of this formula, one built by analogy with a form of LaMg₂Ni, in space group Cmcm too, with much the same sites but 2% smaller in volume, lies 15 meV per atom above the crystal.", "In its magnetic order, a distortion shifts atoms by up to 0.01 Å, which is averaged out in the structure that is given."]}, "run_times": {"relaxation_and_ground_state": ["The learned potential PET-OMat, first guess at the structure, which DFT may not use (8 atoms): 9 s on 4 vCPUs (AMD EPYC).", "r²SCAN single point, 6 runs (8 atoms): from 11 s (240 k-points, light settings) to 31 s (240 k-points, spin-polarised, light settings) on 4 vCPUs (AMD EPYC), summing to 2.1 min.", "r²SCAN single point, 13 runs (spin-polarised): from 12 s (16 atoms, 120 k-points, light settings) to 40 s (16 atoms, 288 k-points) on 16 vCPUs (AMD EPYC), summing to 4.6 min.", "r²SCAN relaxation, 2 runs (spin-polarised): 24 s (8 atoms, 240 k-points, 8 steps) and 28 s (16 atoms, 120 k-points, 6 steps) on 16 vCPUs (AMD EPYC).", "r²SCAN single point with band energies (16 atoms, 288 k-points, bands at 186 k-points, spin-polarised): 87 s on 16 vCPUs (AMD EPYC).", "Together these used 2.0 vCPU-hours."]}}